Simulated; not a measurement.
{"formula": "Sr2Cu4Sn3Ge", "space_group": "P-4m2", "property": "optical response and colour of a metal", "method": {"name": "r²SCAN", "program": "dft", "known_error": "In our tests on 21 metals, its reflectance near 633 nm missed the measured one by 4 percentage points in the median, but by 19 to 28 in copper, TiN and AuAl₂, and in an earlier test by 38 in VN."}, "notes": ["The spectrum is that of independent particles, without local fields or spin–orbit coupling. The free electrons' damping isn't calculated, but taken as 0.1 eV. The transitions between bands are smeared by 0.1 eV, and their lifetimes, which would smooth peaks and dips, are left out.", "A reflectance is a flat surface's at normal incidence, and the colour is that of its mirror reflection in daylight. They and ε are means over polarisations. The film is free-standing and has that mean ε, and the sunlight is AM1.5G. The sphere is far smaller than the wavelength, and a value for a range is a mean over photon energy. The dip is the lowest clear local minimum from 390 to 750 nm, and its place is only rough.", "r²SCAN puts the filled d bands of Cu too high, so any transitions from them begin too low, in a true metal by some tenths of an eV.", "The lowest plasmon is taken as the first energy at which ε₁ rises through zero with an ε₂ under 2, or under 5 if that zero is sharp. The strongest peak of energy loss can lie far higher. Over 8 eV ε₁ often grazes zero, so the plasmon can be many eV wide, and another zero could have counted. Its energy hasn't been tested against measurement."], "structure": {"cell": {"a": 4.468, "c": 10.643}, "sites": [["Sr", "2g", 0, 0.5, 0.2488], ["Cu", "1a", 0, 0, 0], ["Cu", "1b", 0.5, 0.5, 0], ["Cu", "2g", 0, 0.5, 0.6258], ["Sn", "1c", 0.5, 0.5, 0.5], ["Sn", "2g", 0, 0.5, 0.8723], ["Ge", "1d", 0, 0, 0.5]], "relaxed_in": "r²SCAN", "starting_structure": "a calculated one from the Alexandria database"}, "values": {"unscreened_plasma_energy_of_free_electrons_eV": 5.44, "least_unscreened_plasma_energy_over_polarisations_eV": 4.25, "polarisation_of_plasmon_and_onset": "across c", "lowest_plasmon_eV": 12.61, "interband_onset_eV": null, "reflectance_percent": {"450 nm": 40, "550 nm": 50, "633 nm": 64, "650 nm": 65}, "permittivity_at_633_nm": {"ε1": -7.9, "ε2": 8.6}, "dip_in_reflectance": {"wavelength_nm": 490, "reflectance_percent": 30}, "interband_ε2": {"0.5 eV": 56, "0.75 eV": 29, "1 eV": 26, "1.25 eV": 20, "1.5 eV": 14, "2 eV": 7.8, "3 eV": 9.0, "5 eV": 6.4}, "plasmonic_quality_−ε1/ε2_at_633_nm": 0.92, "colour_CIELAB": {"L*": 76, "a*": 11, "b*": 15, "C*": 19}, "sunlight_absorbed_by_an_opaque_piece_percent": 35, "daylight_through_a_10_nm_film_percent": 50, "width_of_hyperbolic_range_eV": 0.0, "absorption_of_a_small_sphere_in_water_um2_per_um3": {"400 to 700 nm": 27, "700 to 1350 nm": 5.0}, "mean_interband_ε2_from_800_to_2500_nm": 27}, "ground_state": {"method": "r²SCAN", "program": "dft", "energy_above_hull_meV_per_atom": 51, "magnetic_order": "none"}, "notes_on_the_results": {"notes": ["The free electrons' plasma energy is 5.44 eV (5.9 across c and 4.2 along c). The plasmon is given for light polarised across c, where the crystal conducts best. That polarisation's ε₁ first rises through zero at 2.49 eV, but with an ε₂ of 6.2 that is too damped to count as a plasmon. The lowest zero that is sharp, or has little loss, is the plasmon at 12.61 eV.", "Up to 8 eV, the mean ε₂ of the transitions between bands has a local peak of 12 at 3.6 eV. For light polarised across c, the ε₂ of the transitions between bands is already over 1 at 0.3 eV, the lowest energy that is looked at, so no onset is given. A clear window, in which it stays under 1 just above the plasmon, is looked for only where the plasmon lies under 5 eV.", "At 633 nm, depending on the polarisation, it reflects 66% across c and 59% along c, a contrast of 8 points by the unrounded values.", "Between 0.5 and 5 eV, a small sphere of it in water absorbs with its most prominent peak at 2.33 eV, where its cross-section for each volume is 38 μm² per μm³ and ε is −1.2 + 5.2i for the polarisation that absorbs most. By 5 eV that cross-section has risen further, to 84. The sphere's plasmon needs ε₁ near −3.5 and a small ε₂.", "From 3.20 eV to 4.07 eV, ε₁ is negative for one polarisation and positive for another, and that is the widest of several such stretches. But to count as hyperbolic it has to be larger in size than ε₂ in both, and no such range is 0.05 eV wide. Within that stretch it comes nearest at 3.63 eV, where ε is −1.5 + 11i across c and 1.6 + 13i along c."]}, "run_times": {"this_property": ["r²SCAN single point with independent-particle optics (10 atoms, 294 k-points, 147-point k-mesh for the optics, 149 bands, k·p interpolation between the k-points): 98 s on 4 vCPUs (AMD EPYC)."]}}